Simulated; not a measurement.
{"formula": "YHfRh2", "space_group": "P4/mmm", "property": "Bader charges", "method": {"name": "r²SCAN, with Bader's analysis of the density", "program": "our DFT code", "known_error": "In our tests on over 100 crystals, our DFT code's and VASP's mean charges of an element differed by 0.01 e in the median, and by about 0.3 e at most, in perchlorates, where our DFT code's match a calculation with all the electrons."}, "notes": ["A Bader charge is not an oxidation state: in a salt it's usually smaller, and in an alloy it also counts how the atoms share the space.", "Our own script averages the atoms' charges, and gives any maximum of the density on a bond between two like atoms of a non-metal or metalloid to those atoms.", "Electrons between the atoms, as in an electride, count as an atom's unless the density has a maximum there.", "The values leave out spin–orbit coupling."], "values": {"mean_charges_e": {"Y": 1.59, "Hf": 1.67, "Rh": -1.63}, "mean_basin_volumes_Å3": {"Y": 14.9, "Hf": 13.1, "Rh": 23.3}}, "structure": {"cell": {"a": 3.266, "c": 6.991}, "sites": [["Y", "1a", 0, 0, 0], ["Hf", "1b", 0, 0, 0.5], ["Rh", "2h", 0.5, 0.5, 0.2795]], "relaxed_in": "r²SCAN", "starting_structure": "a calculated one from the Alexandria database"}, "ground_state": {"method": "r²SCAN", "program": "our DFT code", "energy_above_hull_meV_per_atom": 4, "magnetic_order": "none"}, "run_times": {"this_property": ["Our DFT code, r²SCAN single point with Bader charges (4 atoms, 2,800 k-points): 17 s on 4 vCPUs (AMD EPYC)."]}}